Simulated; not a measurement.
{"formula": "CuMoO4", "space_group": "P-1", "property": "dielectric response", "method": {"name": "r²SCAN finite displacements for the vibrations and the Born charges, by forces and Berry phases, and HSE06 perturbation theory for the electronic permittivity, at 0 K, in its magnetic order", "program": "dft", "known_error": "In our tests of this method on magnetic insulators in which HSE06 gave a value, most of them with a U, the electronic permittivity was typically 5% from the measured one (12 crystals, whose mean errors reached 10%), and the static one typically 7% (15, many measured at room temperature, whose mean errors reached 21%)."}, "notes": ["Perturbation theory here doesn't take r²SCAN with spin, so the electronic permittivity is HSE06's, on the same structure.", "The indices and the reflectance, at normal incidence, hold well below the gap and above the vibrations, and the polarisability is by Clausius and Mossotti's relation. A single permittivity is a mean over directions, and the single index and the reflectance follow from the mean electronic permittivity. The principal indices are listed lowest first, and the birefringence is their spread.", "Tensors have x along a and y in the plane of a and b, and a Born tensor is that of the atom at its site's listed position, with a row for each direction of the field. An element's sites are numbered in the structure's order.", "The listed frequencies are harmonic, at Γ and transverse, with each degenerate set given once. Stability away from Γ wasn't calculated.", "The remaining notes are on the crystal's structure and ground state.", "A real form can lie above another if it is made at high pressure or temperature. DFT can also misrank two forms, as r²SCAN puts rutile above anatase, and hcp Co above bcc.", "r²SCAN can choose the wrong magnetic order, or give one to a crystal that really has none."], "caution": "Some of these results are doubtful; see the notes after them.", "values": {"static_permittivity": 11.5, "electronic_permittivity": 4.41, "ionic_permittivity": 7.13, "refractive_index": 2.1, "principal_refractive_indices": [1.917, 2.14, 2.232], "birefringence": 0.315, "reflectance_below_the_gap": 0.126, "electronic_polarisability_Å3_per_formula_unit": 9.71, "static_permittivity_tensor": [[10.4, 1.3, 1.3], [1.3, 11.1, 1.9], [1.3, 1.9, 13.1]], "electronic_permittivity_tensor": [[4.68, 0.12, 0.13], [0.12, 3.99, 0.53], [0.13, 0.53, 4.57]], "born_charges_e": [{"site": "Cu1", "mean": 2.27, "tensor": [[2.56, 0.02, 0.17], [0.22, 2.06, 0.23], [0.1, 0.31, 2.19]]}, {"site": "Cu2", "mean": 2.45, "tensor": [[2.7, 0.47, -0.13], [0.2, 2.03, 0.25], [0.48, 0.08, 2.63]]}, {"site": "Cu3", "mean": 2.11, "tensor": [[2.36, -0.19, 0.11], [0.28, 1.92, 0.14], [0.26, 0.22, 2.06]]}, {"site": "Mo1", "mean": 5.6, "tensor": [[5.29, 1.22, -0.01], [0.4, 4.94, 1.45], [-0.39, 1.03, 6.57]]}, {"site": "Mo2", "mean": 5.63, "tensor": [[5.61, -0.31, 0.73], [-0.62, 5.33, 0.98], [0.08, 1.27, 5.94]]}, {"site": "Mo3", "mean": 5.47, "tensor": [[5.91, 0.19, 1.16], [0.53, 4.72, 0.64], [0.59, 0.84, 5.78]]}, {"site": "O1", "mean": -2.23, "tensor": [[-1.74, -0.1, 0.11], [0.33, -1.82, -1.59], [0.42, -1.75, -3.13]]}, {"site": "O2", "mean": -1.31, "tensor": [[-0.62, -0.03, -0.07], [-0.05, -2.21, 0.78], [-0.09, 0.72, -1.09]]}, {"site": "O3", "mean": -2.41, "tensor": [[-2.4, -1.09, -1.27], [-0.88, -2.01, -1.18], [-1.44, -1.36, -2.81]]}, {"site": "O4", "mean": -1.96, "tensor": [[-3.11, -0.64, 1.16], [-0.09, -1.25, 0.31], [1.29, 0.52, -1.52]]}, {"site": "O5", "mean": -1.95, "tensor": [[-3.69, -0.34, 1.1], [-0.34, -1.05, 0.25], [0.68, 0.14, -1.11]]}, {"site": "O6", "mean": -1.42, "tensor": [[-0.62, -0.17, 0.11], [-0.04, -2.27, 0.93], [0.03, 1.01, -1.36]]}, {"site": "O7", "mean": -1.78, "tensor": [[-2.03, 0.47, -0.11], [0.31, -1.78, -0.01], [0.12, -0.1, -1.54]]}, {"site": "O8", "mean": -2.57, "tensor": [[-2.2, -0.75, -1.79], [-0.94, -1.82, -1.82], [-1.46, -1.73, -3.68]]}, {"site": "O9", "mean": -2.06, "tensor": [[-2.04, -0.32, -1.14], [-0.63, -1.28, -1.1], [-1.26, -0.96, -2.88]]}, {"site": "O10", "mean": -2.41, "tensor": [[-1.89, 0.13, -0.1], [0.26, -1.7, -1.46], [0.25, -1.32, -3.66]]}, {"site": "O11", "mean": -1.37, "tensor": [[-0.52, 0.09, -0.18], [-0.02, -2.15, 0.96], [-0.01, 0.97, -1.44]]}, {"site": "O12", "mean": -2.07, "tensor": [[-3.57, 1.34, 0.11], [1.08, -1.69, 0.23], [0.34, 0.12, -0.95]]}], "infrared_active_frequencies_cm-1": [79, 88, 108, 109, 112, 115, 125, 130, 142, 149, 167, 170, 173, 187, 208, 218, 225, 237, 249, 270, 286, 293, 301, 307, 313, 323, 330, 338, 341, 348, 353, 366, 395, 399, 427, 434, 459, 467, 484, 565, 640, 681, 703, 740, 757, 837, 846, 850, 951, 956, 967], "permittivity_that_each_adds": [0.09, 0.08, 0.02, 0.07, 0.13, 0.16, 0.56, 0.4, 0.08, 0.18, 0.21, 0.04, 0.09, 0.35, 0.03, 0.17, 0.07, 0.04, 0.25, 0.21, 0.27, 0.08, 0.11, 0.07, 0.13, 0.04, 0.02, 0.03, 0.18, 0.0, 0.09, 0.04, 0.04, 0.14, 0.06, 0.01, 0.32, 0.02, 0.16, 1.32, 0.13, 0.0, 0.11, 0.06, 0.02, 0.06, 0.18, 0.07, 0.06, 0.0, 0.04], "other_optical_frequencies_cm-1": [63, 84, 91, 92, 102, 104, 115, 116, 122, 126, 133, 145, 151, 161, 169, 178, 197, 209, 230, 233, 247, 256, 262, 278, 293, 306, 311, 318, 322, 329, 334, 342, 352, 358, 389, 397, 410, 429, 441, 465, 472, 483, 569, 644, 686, 716, 750, 759, 826, 838, 861, 953, 960, 972], "highest_polar_longitudinal_frequency_cm-1": 1009}, "structure": {"cell": {"a": 6.279, "b": 8.024, "c": 9.734, "alpha": 103.87, "beta": 103.17, "gamma": 94.8}, "sites": [["Cu", "2i", 0.0722, 0.4723, 0.1669], ["Cu", "2i", 0.2171, 0.2353, 0.9349], ["Cu", "2i", 0.4049, 0.8044, 0.4949], ["Mo", "2i", 0.0833, 0.1211, 0.3893], ["Mo", "2i", 0.2859, 0.8773, 0.1493], ["Mo", "2i", 0.4334, 0.4603, 0.7249], ["O", "2i", 0.0044, 0.074, 0.7727], ["O", "2i", 0.0436, 0.2835, 0.3065], ["O", "2i", 0.0611, 0.7042, 0.0219], ["O", "2i", 0.1386, 0.8917, 0.5251], ["O", "2i", 0.1979, 0.4545, 0.7957], ["O", "2i", 0.2933, 0.024, 0.0496], ["O", "2i", 0.2912, 0.657, 0.3018], ["O", "2i", 0.3191, 0.2438, 0.5582], ["O", "2i", 0.3459, 0.412, 0.1147], ["O", "2i", 0.3748, 0.0314, 0.344], ["O", "2i", 0.3955, 0.6025, 0.6195], ["O", "2i", 0.4731, 0.2225, 0.8601]], "relaxed_in": "r²SCAN", "starting_structure": "a measured one from the Crystallography Open Database"}, "ground_state": {"method": "r²SCAN", "program": "dft", "energy_above_hull_meV_per_atom": 16, "magnetic_order": "antiferromagnetic", "kind_of_order_is_decided_in_this_method": false}, "notes_on_the_results": {"notes": ["Of the 7.13 that the ions add to the mean permittivity, 1.32 comes from the vibration at 565 cm⁻¹ (kinetic energy 85% O and 10% Mo). The lowest vibration that adds 0.1 or more is at 112 cm⁻¹ (48% O, 38% Mo and 14% Cu), and adds 0.13. The polar vibrations' mean frequency, weighted by what each adds and taken over inverse squares, is 204 cm⁻¹. That leaves out those under 88 cm⁻¹, which together add only 0.09.", "The lowest optical vibration's kinetic energy is 42% Mo, 37% O and 21% Cu, and the highest one's 87% O and 13% Mo.", "Where the gap without exact exchange is narrow or closed, as it is here, HSE06's electronic permittivity can be far off.", "The structure's symmetry forbids piezoelectricity.", "For comparison, the crystal was relaxed again and calculated wholly in PBEsol, with a U of 7 eV on Cu and 4.38 eV on Mo. Its volume there is the same. Its gap on the k-mesh is then 1.84 eV. That gives a mean electronic permittivity of 5.31 and a static one of 13.1, with the lowest vibration at 66 cm⁻¹. That relaxation, and any run in PBEsol with phonons or Berry phases, count in this record's times, but not in its values.", "The remaining notes are on the crystal's structure and ground state.", "The crystal lies 16 meV per atom above another structure of this formula, a measured one (COD 1535336) in space group P-1 too but with its atoms arranged differently.", "The magnetic order is undecided, since the lowest states are too close to rank with confidence.", "The gap depends on the order: in r²SCAN and on the same k-points, another state, with a net moment of 0.3 μB per formula unit, has a gap that is 0.06 eV narrower.", "Without a U, the gap in r²SCAN of a compound with moments on an open d shell can be several times too narrow."]}, "run_times": {"this_property": ["r²SCAN finite-difference Γ-point phonons with their ground state (36 atoms, 60 k-points, spin-polarised): 2.3 h on 16 vCPUs (AMD EPYC).", "r²SCAN single point with Berry-phase polarisation, 109 runs (36 atoms, 120 k-points, spin-polarised): 2.0 to 4.5 min each on 16 vCPUs, summing to 4.4 h.", "HSE06 single point (36 atoms, 20 k-points, spin-polarised): 2.9 min on 16 vCPUs (AMD EPYC).", "HSE06 DFPT permittivity and Born charges with their ground state (36 atoms, 20 k-points, further k-points of its own for the field's response, spin-polarised): 23 min on 32 vCPUs (AMD EPYC).", "PBEsol+U single point, 3 runs (36 atoms, spin-polarised): from 23 s (24 k-points) to 89 s (96 k-points) on 16 vCPUs (AMD EPYC), summing to 2.3 min.", "PBEsol+U search for the lowest filling of the orbitals (36 atoms, 6 k-points, spin-polarised, light settings): 87 s on 4 vCPUs (AMD EPYC).", "PBEsol+U relaxation (36 atoms, 24 k-points, spin-polarised, 7 steps): 61 s on 16 vCPUs (AMD EPYC).", "PBEsol+U single point with band energies, 2 runs (36 atoms, 96 k-points, spin-polarised): 1.9 min (bands at 51 k-points) and 2.7 min (bands at 116 k-points) on 16 vCPUs (AMD EPYC).", "PBEsol+U DFPT Γ-point phonons, permittivity and Born charges with their ground state (36 atoms, 45 k-points, further k-points of its own for the field's response, spin-polarised): 38 min on 16 vCPUs (AMD EPYC).", "Together these used 133 vCPU-hours."]}}